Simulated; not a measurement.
{"formula": "Y2S3", "space_group": "P2_1/m", "property": "the gap in a hybrid made for molecules, with unscreened exchange at long range", "method": {"name": "a long-range corrected hybrid, starting from the crystal as relaxed in r²SCAN", "program": "dft", "settings": {"hybrid": "CAM-B3LYP"}, "run_in": "CAM-B3LYP", "as_run": ["The DFT code calculated the crystal as relaxed in r²SCAN, with no atom moved, in CAM-B3LYP, which has 19% exact exchange at short range and 65% at long range, with parameters fitted to molecules."], "in_general": "CAM-B3LYP (Yanai et al., 2004) and LC-ωPBE (Vydrov and Scuseria, 2006) lack a crystal's screening. Spin–orbit coupling and zero-point motion are left out. Allowing for those, in our tests CAM-B3LYP's gaps were 1 to 3 eV too wide in semiconductors and main-group oxides, and LC-ωPBE's 4 to 5, reaching 5 and 7 with partly filled d shells. CAM-B3LYP was within about 1 eV in alkali halides and alkaline-earth fluorides. The DFT code gives the levels and the moments. Our own scripts find the band edges, taking levels between the k-mesh's points from a like hybrid of shorter range."}, "notes": ["The DFT code calculated the crystal as relaxed in r²SCAN, with no atom moved, in CAM-B3LYP, which has 19% exact exchange at short range and 65% at long range, with parameters fitted to molecules."], "structure": {"cell": {"a": 10.201, "b": 4.033, "c": 17.646, "beta": 98.63}, "sites": [["Y", "2e", 0.013, 0.25, 0.101], ["Y", "2e", 0.3112, 0.25, 0.4798], ["Y", "2e", 0.3126, 0.25, 0.7796], ["Y", "2e", 0.3757, 0.25, 0.0699], ["Y", "2e", 0.6702, 0.25, 0.7185], ["Y", "2e", 0.9513, 0.25, 0.3852], ["S", "2e", 0.1323, 0.25, 0.9687], ["S", "2e", 0.1816, 0.25, 0.3184], ["S", "2e", 0.2306, 0.25, 0.6273], ["S", "2e", 0.4484, 0.25, 0.9248], ["S", "2e", 0.4928, 0.25, 0.2319], ["S", "2e", 0.5491, 0.25, 0.5757], ["S", "2e", 0.7897, 0.25, 0.8687], ["S", "2e", 0.8619, 0.25, 0.2177], ["S", "2e", 0.8844, 0.25, 0.5327]], "relaxed_in": "r²SCAN", "starting_structure": "a measured one from the Crystallography Open Database"}, "values": {"band_gap_by_CAM-B3LYP_in_eV": 5.21}, "notes_on_the_results": {"notes": ["Band gap (CAM-B3LYP): 5.21 eV, direct, at Γ. r²SCAN's own gap is 1.87 eV, and direct."]}, "run_times": {"this_calculation": ["CAM-B3LYP single point (30 atoms, 18 k-points): 2.9 min on 32 vCPUs (AMD EPYC).", "The DFT code, double-range-separated hybrid single point with band energies (30 atoms, 18 k-points, bands at 3 k-points): 6.0 min on 32 vCPUs (AMD EPYC).", "Together these used 4.7 vCPU-hours."]}}